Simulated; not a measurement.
{"film": "amorphous Ga–Zn oxide (Ga:Zn = 2:1)", "defect": "an oxygen vacancy", "method": "Plane-wave PAW DFT in VASP 6.6.1, with the potentials In_d, Ga_d_GW, Zn, O and H, at 450 eV, in a periodic amorphous cell of about 72 metal atoms, made self-consistent at the one k-point (¼, ¼, ¼). Each run begins with a rough one in PBEsol, which in a charged cell gives a BRMIX warning, as it starts from neutral atoms. Every run is a single point at a structure that r²SCAN relaxed in our DFT code, in a cell that a learned potential had quenched. A defect's structure is a minimum from a search about one site. It needn't be the lowest there, nor its charge the stable one. The cell has one defect for about 100 O, and a uniform background cancels any charge. Its O are matched to the perfect film's by the least movement, which also names any vacant site, and a distance from the defect is from the nearest of that site and its H. r²SCAN and LAK are meta-GGAs, and HSE06 is a screened hybrid. A shift is a core electron's binding energy, as XPS sees it, less its element's mean in the perfect cell. An initial-state shift has no hole, and is that of the depth of r²SCAN's 1s level, for the metals too. A shift with the hole comes from the cost in total energy of taking an electron from one atom's O 1s, In 3d, Ga 2p or Zn 2p shell and out of the cell, while the valence electrons relax, without spin, and the atoms and the other core electrons are held. That cost less the 1s level's depth is set against its mean over eight O, or two atoms of that metal, drawn at random from the perfect cell, and the difference is added to the initial-state shift. A defect's cell is aligned with the perfect one on the levels of the half of the atoms that lie furthest from the defect. The atoms described are any hydroxyl's O, the nearest metal to any H on metal and, where electrons are trapped, the nearby metal or pair of metals whose spheres gain most s electrons in r²SCAN. Beside an H, those must also match the metals that hold the electrons in our DFT code. If that leaves no O or no metal, the most changed one is added, which is that within 4 Å whose 1s level the defect moves most, up or down. In, Ga and Zn count as bonded to O within 2.65, 2.35 and 2.5 Å, and to H within 2.45, 2.2 and 2.25, and H to O within 1.3.", "film's_making": "The film is modelled by 8 cubic, periodic and stoichiometric cells of 168 atoms, with no surface and no hydrogen of their own. A learned potential cooled each from a melt, at 10 K/ps from 1,900 to 700 K, at no pressure. r²SCAN relaxed the cells to zero pressure, though a cube keeps a shear stress of about 1 GPa, and aged them: it put a vacancy (neutral, and +2) or a proton at each O, or a hydride beside each metal atom, relaxed, undid that and relaxed again, and kept any form that was over 0.04 eV lower with no O–O or metal–metal bond. A wider search can still find lower ones. A sputtered or ALD film isn't made so, and its structure may differ.", "known_errors": "An initial-state shift can have the wrong sign beside a defect: in our first 450 or so defects, r²SCAN's hole added 0.4 to 1.0 eV at a hydroxyl, and took 0.3 to 1.0 eV from a metal with trapped electrons, 0.2 ± 0.1 from a hydride's metal and 0.1 ± 0.2 from an O beside a vacancy. Beside a charged defect that was alone, with no free carriers, the shifts would be roughly 0.2 eV higher for each positive charge and lower for each negative one, which can be 100% of them, and that isn't added. The few drawn atoms leave the zero of the shifts with a hole unsure by about 0.04 eV, or 8% of a shift of 0.5 eV. In five defects' cells, a cutoff of 600 eV or four k-points moved r²SCAN's shifts by at most 0.01 eV, or 2% of their mean size. Between gases, such shifts were within about 5% of those of PySCF with all electrons, though each metal had only two or three gases. No larger cell was tried, and no second code has repeated a film.", "lab_check": "Against hydroxyls' measured O 1s shifts in eight crystalline hydroxides and oxyhydroxides, r²SCAN's were 14% (0.16 eV) off on average, mostly too small, which passes our bar of 25%. LAK's and HSE06's were 12% off. In amorphous InGaZnO₄, ZnGa₂O₄ and ZnAl₂O₄, seven separations of O 1s from a metal's line, less the same in that metal's own oxide, were 92% (0.23 eV) off in r²SCAN, which misses that bar, though the sources themselves scatter by 0.1 to 0.3 eV. The shifts of metal–metal bonds in GaSe and InSe had the right sign and were 33% too small, but are too few for a test. No shift at a vacancy or a hydride was checked.", "series": "XPS shifts: oxygen vacancies in amorphous Ga–Zn oxide (Ga:Zn = 2:1)", "cell": {"name": "cell 6, site 79, from a later search", "atoms_with_no_defect": "Ga48 Zn24 O96", "side_Å": 12.84, "film's_density_g/cm³": 5.08}, "charge": "+2", "metals_about_the_vacant_site_in_the_perfect_film": "Ga2Zn", "atoms_within_4_Å_of_the_defect_or_described_below,_by_their_numbers_in_this_cell,_xyz_in_Å": "the vacant site: 0.00 0.00 0.00; O 96: -0.71 -1.35 -0.71; Ga 26: -1.41 -0.79 1.01; Ga 20: 1.06 -1.47 -1.11; O 145: -0.30 0.03 2.18; Zn 61: 1.26 1.15 1.81; O 142: 2.32 -0.31 1.19; O 86: 2.28 -0.15 -1.43; O 101: -0.81 1.30 -2.87; O 103: -1.27 -2.48 1.75; O 160: -2.92 -0.22 -1.59; O 109: -3.07 -0.13 1.33; Ga 35: -2.00 -1.71 -2.13; O 106: 1.73 -2.92 -0.05; Ga 36: 3.40 0.65 -0.02; O 159: -2.34 2.57 -0.57; O 158: 2.66 2.35 -0.02; Ga 38: -2.50 1.61 -2.16; Ga 21: 2.61 -2.10 1.52; O 121: 1.64 -2.28 -2.76", "atoms": [{"line": "O 1s of atom 96", "is": "the most changed O within 4 Å", "neighbours_(and_how_many_O_each_metal_has)": "Ga at 1.82 Å (4 O), Ga at 1.94 Å (4 O), Ga at 1.95 Å (4 O)", "from_the_defect_Å": 1.69, "in_the_perfect_film": "Ga at 1.82 Å (4 O), Ga at 1.88 Å (4 O), Zn at 1.99 Å (4 O)", "moved_from_there_Å": 1.42, "initial-state_shift_in_r²SCAN_eV": 1.25, "of_which_the_change_from_the_perfect_film_eV": 1.43, "shift_with_the_hole_eV": {"r²SCAN": 1.26, "LAK": 1.3, "HSE06": 1.32}}, {"line": "Zn 2p of atom 61", "is": "the most changed metal within 4 Å", "neighbours": "O at 1.85, 1.90 and 1.95 Å; nearest metal Ga at 2.85 Å", "from_the_defect_Å": 2.48, "in_the_perfect_film": "O at 1.94, 1.97, 1.99 and 2.10 Å; nearest metal Ga at 2.85 Å", "moved_from_there_Å": 0.4, "initial-state_shift_in_r²SCAN_eV": 0.83, "of_which_the_change_from_the_perfect_film_eV": 0.89, "shift_with_the_hole_eV": {"r²SCAN": 0.77, "LAK": 0.79, "HSE06": 0.83}}], "other_atoms_within_4_Å": {"columns": "the atom (and its neighbours), its distance from the defect in Å, its initial-state shift in r²SCAN, and the change in that from the perfect film, in eV", "rows": ["Ga 26 (4 O) 1.90 0.43 0.61", "Ga 20 (4 O) 2.12 1.01 0.88", "O 145 (Ga2Zn) 2.20 0.14 0.74", "O 142 (Ga2Zn) 2.63 0.35 0.64", "O 86 (Ga3) 2.70 0.34 0.47", "O 101 (Ga3) 3.26 0.71 -0.03", "O 103 (Ga3) 3.29 0.45 0.09", "O 160 (Ga3) 3.33 0.08 -0.33", "O 109 (Ga2Zn) 3.35 0.08 0.08", "Ga 35 (4 O) 3.39 0.74 0.44", "O 106 (Ga2Zn2) 3.39 1.43 1.09", "Ga 36 (5 O) 3.46 -0.14 0.23", "O 159 (Ga3) 3.52 0.57 -0.17", "O 158 (Ga2Zn) 3.55 0.07 0.23", "Ga 38 (5 O, was 4 O) 3.68 0.23 -0.10", "Ga 21 (4 O) 3.68 0.38 0.63", "O 121 (Ga3Zn, was Ga2Zn) 3.94 0.90 0.80"]}, "initial-state_shifts_in_r²SCAN_of_the_cell's_95_O": {"mean_change_from_the_perfect_film_of_the_12_within_4_Å_eV": 0.42, "greatest_eV": {"here": 1.43, "at_the_same_sites_in_the_perfect_film": 0.83}, "number_over_+0.8_eV": {"here": 4, "at_the_same_sites_in_the_perfect_film": 2}}, "rough_addition_to_the_shifts_beside_the_defect_if_it_were_alone,_with_no_background_or_free_carriers,_as_a_point_charge_in_the_film's_calculated_static_permittivity_eV": 0.5, "mean_seconds_for_one_hole_on_16_vCPUs,_with_the_last_two_starting_from_r²SCAN's_orbitals": {"the start in PBEsol": 202, "r²SCAN": 252, "LAK": 262, "HSE06": 2192}, "run_times": ["r²SCAN ground state, with core levels and field gradients, in VASP, 2 runs (167 to 168 atoms): 411 to 492 s each on 16 vCPUs (AMD EPYC, Intel Xeon).", "single points with a core hole in r²SCAN, then LAK, then HSE06, in VASP, 2 runs (167 atoms): 2,852 to 2,966 s each on 16 vCPUs (Intel Xeon).", "LAK ground state, with core levels and field gradients, in VASP (167 atoms): 827 s on 16 vCPUs (AMD EPYC).", "HSE06 ground state, with core levels and field gradients, in VASP (167 atoms): 2,757 s on 16 vCPUs (Intel Xeon)."]}